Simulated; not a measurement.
{"formula": "C14H28CoN2O12", "space_group": "P-1", "property": "band gap and magnetic moments under pressure", "method": {"name": "r²SCAN+U+rVV10 (U = 2.3 eV on Co), from cells of slightly less and more volume with the shape and atoms relaxed, at 0 K", "program": "dft", "known_error": "In our tests of r²SCAN on nine mostly stiff crystals without moments, the gap's dE/d ln V was on average 1.0 eV from the measured one and its dE/dP 7 meV per GPa, though a soft crystal's error per GPa can be many times that, and those tests say nothing of a magnet's slopes."}, "notes": ["Its molecules, chains or layers are only weakly bound to one another, so the modulus, and any slope per GPa, is rough.", "The remaining notes are on the crystal's structure and ground state.", "In our tests on oxides, the gap in r²SCAN with a U missed measured ones by 0.5 eV on average, and was about as often too wide as too narrow.", "r²SCAN+U+rVV10 can choose the wrong magnetic order, or give one to a crystal that really has none."], "caution": "Some of these results are doubtful; see the notes after them.", "structure": {"cell": {"a": 6.895, "b": 7.242, "c": 11.444, "alpha": 82.96, "beta": 79.89, "gamma": 60.25}, "sites": [["N", "2i", 0.2194, 0.7259, 0.5656], ["H", "2i", 0.0232, 0.2743, 0.5167], ["H", "2i", 0.0577, 0.4643, 0.7467], ["H", "2i", 0.1011, 0.6546, 0.6915], ["H", "2i", 0.1414, 0.6513, 0.878], ["H", "2i", 0.2465, 0.5591, 0.9957], ["H", "2i", 0.2059, 0.133, 0.8475], ["H", "2i", 0.2139, 0.3059, 0.1354], ["H", "2i", 0.2776, 0.1591, 0.9697], ["H", "2i", 0.3216, 0.315, 0.3536], ["H", "2i", 0.4099, 0.877, 0.7103], ["H", "2i", 0.4499, 0.8736, 0.2583], ["H", "2i", 0.3584, 0.1834, 0.5648], ["H", "2i", 0.4699, 0.1946, 0.0781], ["H", "2i", 0.4832, 0.607, 0.727], ["Co", "1a", 0, 0, 0], ["C", "2i", 0.0771, 0.8368, 0.254], ["C", "2i", 0.123, 0.7494, 0.4697], ["C", "2i", 0.1978, 0.8045, 0.3573], ["C", "2i", 0.3869, 0.8314, 0.3451], ["C", "2i", 0.4024, 0.7505, 0.5545], ["C", "2i", 0.4912, 0.8014, 0.4439], ["C", "2i", 0.5012, 0.7263, 0.6652], ["O", "2i", 0.034, 0.6031, 0.7645], ["O", "2i", 0.1326, 0.9183, 0.1598], ["O", "2i", 0.0757, 0.2165, 0.7309], ["O", "2i", 0.1941, 0.6861, 0.9423], ["O", "2i", 0.2664, 0.059, 0.9228], ["O", "2i", 0.317, 0.3, 0.0629]], "relaxed_in": "r²SCAN+U+rVV10 (U = 2.3 eV on Co)", "starting_structure": "a measured one from the Crystallography Open Database"}, "values": {"gap_slope_with_pressure_meV_per_GPa": -64.0, "gap_slope_with_log_volume_eV": 0.98, "least_direct_gap_slope_with_log_volume_eV": 0.99, "log_moment_slope_with_log_volume": -0.01, "hydrostatic_bulk_modulus_GPa": 15.3}, "ground_state": {"method": "r²SCAN+U+rVV10", "program": "dft", "energy_above_hull_meV_per_atom": 95, "band_gap_eV": 3.28, "magnetic_order": "ferromagnetic", "kind_of_order_is_decided_in_this_method": false}, "notes_on_the_results": {"notes": ["With 2% less and more volume (steps of 0.02 in ln V), and the shape and atoms relaxed, in the same magnetic order, the pressure changes by +0.33 and −0.28 GPa, which is a bulk modulus of 15.3 GPa. Each 1% of volume changes a by 0.32%, b by 0.11% and c by 0.14%, and the angles too.", "The r²SCAN+U+rVV10 gap changes by −20 meV when squeezed and by +19 meV when stretched, so dE/d ln V is 0.98 eV and dE/dP is −64.0 meV per GPa.", "The gap stays direct, so the least direct gap has nearly the same slope.", "The integral of the spin density's size, which is 0.05 μB per atom, changes by +0.01% when squeezed and by −0.01% when stretched, so d ln m/d ln V is −0.01. The net moment doesn't change.", "A slope of under 1 eV in the volume is within the method's error, so even its sign is unsure.", "The remaining notes are on the crystal's structure and ground state.", "Its volume ends 8% smaller than in the measured structure from which it began. The calculation leaves out thermal and zero-point expansion.", "The lowest calculated mixture of competing phases rests on the fitted energy of Co, with which that metal's compounds are usually off by 0.1 eV for each of its atoms, and seldom by over 0.3. Alloys and other metal-rich compounds of Co are left out in r²SCAN+U+rVV10, and one of them might lower the mixture.", "The magnetic order is undecided, since the lowest states are too close to rank with confidence."]}, "run_times": {"this_property": ["r²SCAN+U+rVV10 relaxation in a fixed cell, 11 runs (57 atoms, 90 k-points, spin-polarised): from 79 s (1 step) to 9.5 min (9 steps) on 16 vCPUs (Intel Xeon), summing to 66 min.", "r²SCAN+U+rVV10 single point with band energies, 3 runs (57 atoms, 90 k-points, bands at 49 k-points, spin-polarised): 34 s to 1.8 min each on 16 vCPUs, summing to 3.5 min.", "Together these used 19 vCPU-hours."]}}